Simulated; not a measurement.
{"film": "amorphous Ge₂As₃Se₅", "guest": "Zr", "charge": "0", "method": "Plane-wave PAW DFT in our DFT code, at Γ, in fixed periodic cells with one added atom of the guest. Many starts were proposed by a learned potential, and r²SCAN found every structure here, with a cutoff of 330 eV, coarse grids and a held total spin. Energies are single points at those structures, with a free spin and the program's search for lower electronic states, in r²SCAN, r²SCAN+rVV10 and PBEsol at 570 eV, and in HSE06 and DD-PBE0 at 510 eV. (The cutoffs are smooth, and the program's warnings quote their upper ends, 10% higher.) Another method may prefer another site, spin or path than r²SCAN's. DD-PBE0 is PBE0 with 1/ε∞ of exact exchange, here 0.14. A full shell with a wide gap was tested for a magnetic state only in r²SCAN. There is no spin–orbit coupling, and no thermal or zero-point term. A cell's highest filled and lowest empty Kohn–Sham levels are given where they lie at the guest, shifted for its images, which can put them outside the gap.", "cells": "The film is modelled by 6 periodic cells, with no surface, which were chosen from 10 for a low energy and a wide gap. First a learned NEP potential quenched them from the melt at a median rate of about 0.5 K/ps under 0.3 GPa, and the learned PET-MAD-S 1.6 annealed those. r²SCAN, in an earlier build of our DFT code, then aged each by keeping whichever of over 100 local disturbances lowered it, and r²SCAN+rVV10 relaxed it to zero stress. This record uses 2 of them.", "check_against_measurements": "This film and charge haven't been checked. In the method's main check, which it missed, singly charged ions' barriers in SiO₂ and As₂Se₃ were about a quarter too low. Six looser comparisons were from 56% too low to 31% too high, and four disputed or doubtful measurements were missed by factors of 2 to 9.", "known_errors": "Cells' barriers scatter by a median 21% of their mean. A missed chain leaves a barrier too high, and a missed site too low. Searched twice as hard from another seed, 11 barriers under 2.8 eV moved by a mean of 7% (37% at worst). Higher ones are usually too high: 11 moved by a mean of 12% (39% at worst), mostly downwards. The RPA, at r²SCAN's structures, differed from 113 full shells' barriers by a mean of 4%, and VASP's r²SCAN from 14 barriers by 1%. In cells four times as large, 9 barriers at charge +1 moved by a mean of 1.4%, and 3 other saddles weren't found again. Real films have rarer and deeper traps, and other defects, than a few small cells do.", "film_alone": {"atoms_in_a_cell": {"As": 30, "Ge": 20, "Se": 50}, "density_g_per_cm3": 4.48, "r²SCAN_permittivity_at_Γ_as_a_median_of_three_cells": {"static": 9.21, "optical": 6.99}, "gap_at_Γ_eV": {"r²SCAN": 1.32, "r²SCAN+rVV10": 1.31, "PBEsol": 1.06, "HSE06": 1.78, "DD-PBE0": 1.85}, "flaws_summed_over_these_cells": {"As with 4 bonds": 1, "Ge with 3 bonds": 2, "Ge with 2 bonds": 2, "Se with 3 bonds": 3, "Se with 1 bonds": 2}}, "definitions": "A cell's barrier is the highest top on the lowest chain of hops found that takes the guest from its lowest site to a site at least 10 Å away, and counts from the lowest site. The search, in r²SCAN, pulled the guest from the low sites in many directions, ran elastic bands between some of them, converged the saddles that mattered, and relaxed to both sides of each. The other methods were run only at the first site and r²SCAN's one or two highest tops, so they can miss their own highest. It's that atom's own barrier, with no field and no other defect. The charge is the whole cell's, and the barrier has no correction for its images. The film's strain energy is that of its atoms as they stand, with the guest taken away, over the untouched film. Its lasting change compares the last site with the first, each emptied and relaxed. Two of the film's atoms count as bonded up to 0.33 Å over their covalent radii's sum, unless both are Si, Ge, B or P and they share two or more N, O or C neighbours. A bond is listed as broken or made only if their distance also changes by over 0.5 Å, and a metal's contacts with metals, Si or Ge aren't listed.", "this_charge's_mean_energy_over_the_stablest_at_mid-gap_eV": {"r²SCAN": 0.0, "HSE06": 0.0}, "mean_barrier_eV": {"r²SCAN": 2.56, "r²SCAN+rVV10": 2.53, "PBEsol": 2.09, "HSE06": 2.77, "DD-PBE0": 2.53}, "methods_spread_percent_of_r²SCAN's": 27, "methods_agree_on_the_cells'_order": false, "rates": {"about": "log₁₀ of the rate a second of such a move, from each method's mean barrier, with an assumed prefactor of 10¹³ a second, no field, and the film and the charge unchanged. An error of 0.2 eV is 1.5 powers of ten at 400 °C.", "100 °C": {"r²SCAN": -21.6, "r²SCAN+rVV10": -21.2, "PBEsol": -15.2, "HSE06": -24.4, "DD-PBE0": -21.2, "r²SCAN's_slowest_and_fastest_cells": [-23.4, -19.8]}, "400 °C": {"r²SCAN": -6.2, "r²SCAN+rVV10": -5.9, "PBEsol": -2.6, "HSE06": -7.7, "DD-PBE0": -5.9, "r²SCAN's_slowest_and_fastest_cells": [-7.2, -5.2]}}, "by_cell": {"cell 1": {"search": "6 paths that a learned potential proposed, 183 pulls (72 of them drawing together atoms of the film that had lost a bond) and 13 bands met 176 sites and 26 converged saddles, in 19,423 force calls, of which the last 4,430 gained little or nothing.", "barrier_eV": {"r²SCAN": 2.7, "r²SCAN+rVV10": 2.67, "PBEsol": 1.92, "HSE06": 2.89, "DD-PBE0": 2.57}, "r²SCAN": {"lowest_site": {"film's_bonds_changed": {"broken": {"As–Se": 2, "Ge–Se": 2}, "made": {"As–Ge": 1, "Ge–Se": 1}}, "neighbours_Å": "Se 2.58, Se 2.58, Se 2.67, Se 2.69, As 2.83, Ge 3.14, Se 3.16", "guest's_Bader_charge_e": 1.96, "cell's_moment_μB": 0, "film's_strain_energy_eV": 3.99, "atoms_within_3.6_Å_of_the_guest_xyz": "Se -1.78 1.86 -0.17; Se 0.88 0.36 -2.40; Se -1.49 -2.14 -0.56; Se 1.69 -1.67 1.26; As 2.26 1.57 0.69; Ge -1.04 1.73 -2.40; Se -0.80 -0.29 3.04; Ge -0.27 -2.98 1.22"}, "highest_top": {"distance_from_the_lowest_site_Å": 9.6, "film's_bonds_changed_since_then": {"broken": {"As–Ge": 1, "As–Se": 3, "Ge–Se": 3}, "made": {"As–Se": 3, "As–Ge": 1, "Ge–Se": 4, "Se–Se": 1}}, "neighbours_Å": "Se 2.59, Se 2.64, Se 2.73, Se 2.77, Se 2.81, As 2.84", "guest's_Bader_charge_e": 1.9, "cell's_moment_μB": 0, "film's_strain_energy_eV": 5.12, "atoms_within_3.6_Å_of_the_guest_xyz": "Se -1.11 1.80 1.49; Se 1.75 -0.69 1.86; Se -0.05 -2.38 -1.35; Se 0.32 0.94 -2.59; Se -2.63 -0.06 -0.98; As -1.58 -1.62 1.72; Ge -1.34 -0.95 -3.11"}, "hops": [{"top_eV": 2.6, "neighbours_at_the_top_Å": "Se 2.60, Ge 2.62, As 2.77, Se 2.84, Se 2.84, Se 2.93, Se 3.01, Se 3.03", "next_site_eV": 0.81, "neighbours_there_Å": "Se 2.65, Se 2.67, As 2.75, Se 2.77, Se 2.77, Se 2.97, As 3.04, Ge 3.12", "guest_moves_Å": 2.1, "film's_largest_move_Å": 2.5, "lesser_sites_passed": 5}, {"top_eV": 1.34, "neighbours_at_the_top_Å": "Se 2.62, As 2.66, Se 2.71, Se 2.84, Se 2.84, As 2.93, Se 3.00, Ge 3.04", "next_site_eV": 0.83, "neighbours_there_Å": "Se 2.58, Se 2.60, Se 2.73, As 2.77, Se 2.83, Se 2.93, As 3.23", "guest_moves_Å": 0.1, "film's_largest_move_Å": 1.2}, {"top_eV": 1.7, "neighbours_at_the_top_Å": "Se 2.63, Se 2.69, As 2.75, Se 2.83, Se 2.86, Se 2.87, As 2.95", "next_site_eV": 0.91, "neighbours_there_Å": "Se 2.62, Se 2.66, Se 2.69, As 2.74, Se 2.83, As 2.92, Se 2.97", "guest_moves_Å": 2.1, "film's_largest_move_Å": 1.7, "lesser_sites_passed": 2}, {"top_eV": 1.78, "neighbours_at_the_top_Å": "Se 2.58, Se 2.61, Se 2.63, As 2.77, As 2.85, Se 3.01", "next_site_eV": 1.03, "neighbours_there_Å": "Se 2.51, Se 2.55, Se 2.64, As 2.73, Se 2.87", "guest_moves_Å": 1.7, "film's_largest_move_Å": 1.7, "lesser_sites_passed": 2}, {"top_eV": 2.54, "top_is": "the highest point of a pull or a band, as no saddle converged", "neighbours_at_the_top_Å": "Se 2.40, Se 2.51, Se 2.59, Se 2.86, As 3.16", "next_site_eV": 1.72, "neighbours_there_Å": "Se 2.63, Se 2.67, Se 2.68, Se 2.75, Se 2.87, Se 2.88, As 3.46", "guest_moves_Å": 6.2, "film's_largest_move_Å": 3.4, "lesser_sites_passed": 6}, {"top_eV": 2.7, "neighbours_at_the_top_Å": "Se 2.59, Se 2.64, Se 2.73, Se 2.77, Se 2.81, As 2.84", "next_site_eV": 2.37, "neighbours_there_Å": "Se 2.62, Se 2.66, Se 2.67, Se 2.69, Se 2.71, Se 2.85", "guest_moves_Å": 2.6, "film's_largest_move_Å": 2.8, "lesser_sites_passed": 2}], "film's_bonds_changed_at_the_end": {"broken": {"As–Ge": 1, "As–Se": 3, "Ge–Se": 5}, "made": {"As–Se": 3, "As–Ge": 1, "Ge–Se": 4, "Se–Se": 1}}}}, "cell 2": {"search": "4 paths that a learned potential proposed, 372 pulls (160 of them drawing together atoms of the film that had lost a bond) and 17 bands met 331 sites and 37 converged saddles, in 33,390 force calls, of which the last 3,875 gained little or nothing.", "barrier_eV": {"r²SCAN": 2.43, "r²SCAN+rVV10": 2.39, "PBEsol": 2.26, "HSE06": 2.65, "DD-PBE0": 2.49}, "r²SCAN": {"lowest_site": {"film's_bonds_changed": {"broken": {"As–Se": 8, "As–As": 1, "Ge–Se": 5, "Se–Se": 1}, "made": {"As–Se": 6, "As–As": 1, "As–Ge": 2, "Ge–Se": 3, "Se–Se": 1}}, "neighbours_Å": "Se 2.60, Se 2.66, Se 2.68, Se 2.70, Se 2.84, Se 2.87, Ge 2.89", "guest's_Bader_charge_e": 1.91, "cell's_moment_μB": 0, "film's_strain_energy_eV": 2.49, "atoms_within_3.6_Å_of_the_guest_xyz": "Se 2.07 0.22 1.57; Se -0.53 2.58 -0.33; Se 1.16 1.67 -1.74; Se -1.54 -0.93 -2.01; Se -1.96 0.09 2.05; Se 0.13 -2.65 1.10; Ge 1.61 -1.72 -1.68; Ge -0.53 0.79 -3.29"}, "highest_top": {"distance_from_the_lowest_site_Å": 4.8, "film's_bonds_changed_since_then": {"broken": {"As–Se": 3, "As–Ge": 1, "Ge–Se": 2, "Se–Se": 1}, "made": {"As–Se": 3, "Ge–Se": 3}}, "neighbours_Å": "Se 2.35, Se 2.81, Se 2.82, Se 2.88, As 2.94, Se 2.97", "guest's_Bader_charge_e": 1.83, "cell's_moment_μB": 0, "film's_strain_energy_eV": 4.87, "atoms_within_3.6_Å_of_the_guest_xyz": "Se 1.94 -0.35 1.29; Se -1.64 1.32 1.85; Se 0.52 2.53 -1.13; Se 0.17 -2.67 -1.06; As 1.50 -0.20 -2.52; Se -1.74 -1.74 1.66"}, "hops": [{"top_eV": 2.11, "neighbours_at_the_top_Å": "Se 2.44, Se 2.52, Se 2.73, Se 2.77, Se 2.80, Se 3.21", "next_site_eV": 1.33, "neighbours_there_Å": "Se 2.44, Se 2.54, Se 2.70, Se 2.93, Se 2.95, Se 3.04, Ge 3.37", "guest_moves_Å": 1.9, "film's_largest_move_Å": 2.8, "lesser_sites_passed": 5}, {"top_eV": 2.26, "top_is": "the highest point of a pull or a band, as no saddle converged", "neighbours_at_the_top_Å": "Se 2.51, Se 2.56, Se 2.79, Se 3.00, Se 3.10, As 3.16, Se 3.25, Se 3.29, Se 3.52", "next_site_eV": 0.84, "neighbours_there_Å": "Se 2.53, Se 2.62, Se 2.62, Se 2.78, Se 3.00, As 3.07, As 3.20, Se 3.25", "guest_moves_Å": 2.6, "film's_largest_move_Å": 0.6}, {"top_eV": 2.43, "neighbours_at_the_top_Å": "Se 2.35, Se 2.81, Se 2.82, Se 2.88, As 2.94, Se 2.97", "next_site_eV": 1.12, "neighbours_there_Å": "Se 2.62, Se 2.62, Se 2.68, Ge 2.72, As 2.80, As 2.81, As 3.09, Ge 3.21, Se 3.24", "guest_moves_Å": 3.7, "film's_largest_move_Å": 2.9, "lesser_sites_passed": 7}, {"top_eV": 2.24, "neighbours_at_the_top_Å": "Se 2.56, Se 2.56, Ge 2.76, Se 2.83, As 2.84, As 2.85, Ge 3.10, Ge 3.12", "next_site_eV": 0.51, "neighbours_there_Å": "Se 2.60, Se 2.66, As 2.75, As 2.81, Se 2.82, Ge 2.84, Se 2.96", "guest_moves_Å": 2.5, "film's_largest_move_Å": 2.7, "lesser_sites_passed": 6}, {"top_eV": 1.85, "neighbours_at_the_top_Å": "Se 2.61, Se 2.63, Se 2.65, Se 2.81, As 2.88, Se 2.93, Ge 3.18", "next_site_eV": 1.07, "neighbours_there_Å": "Se 2.62, Se 2.72, Se 2.75, Se 2.80, Se 2.85, Ge 2.88, As 2.91", "guest_moves_Å": 2.1, "film's_largest_move_Å": 3.0, "lesser_sites_passed": 4}, {"top_eV": 2.14, "neighbours_at_the_top_Å": "Se 2.49, Se 2.52, Se 2.67, Ge 2.88, Se 2.96, Se 3.41", "next_site_eV": 2.0, "neighbours_there_Å": "Se 2.49, Se 2.50, Se 2.65, Ge 2.84, Se 2.92, Se 3.47", "guest_moves_Å": 3.0, "film's_largest_move_Å": 2.2, "lesser_sites_passed": 1}], "film's_bonds_changed_at_the_end": {"broken": {"As–As": 1, "As–Ge": 2, "As–Se": 4, "Ge–Se": 2, "Ge–Ge": 1, "Se–Se": 1}, "made": {"As–Se": 4, "As–As": 1, "Ge–Se": 5}}}}}, "doubts": ["Some of these results are doubtful; see the notes after them."], "notes_on_the_results": {"doubts": ["At the highest top in cell 1, the program questions the state or energy in HSE06 and DD-PBE0 (gap_may_close).", "At the lowest site in cell 1, the guest binds to or undoes a flaw of the cell's own (Se with 1 bonds), which may hold some of the charge, and may be rarer in a real film.", "At the lowest site in cell 2, the guest binds to or undoes a flaw of the cell's own (Ge with 3 bonds, Se with 1 bonds, Se with 3 bonds), which may hold some of the charge, and may be rarer in a real film.", "In the single step over the highest top in cell 2, one of the film's atoms moves 2.6 Å, and the guest only 0.3 Å. That may be what frees the guest, or a lower chain may avoid it."]}, "run_times": ["further relaxations at one charge, in r²SCAN at the searches' cutoff, in our DFT code, 2 runs (101 atoms): 216 to 226 s each on one H100.", "a stretch of the search for hops, in r²SCAN at the searches' cutoff, in our DFT code, 4 runs (101 atoms): 429 to 3,475 s each on one H100.", "searches for saddles and their ends with a learned potential, and not DFT, 4 runs (101 atoms): 431 to 748 s each on one shared H100.", "saddles from proposed paths, in r²SCAN at the searches' cutoff, in our DFT code, 2 runs (101 atoms): 288 to 536 s each on one H100.", "single points in r²SCAN, with the search for lower states, in our DFT code, 8 runs (100 to 101 atoms): 367 to 2,453 s each on 8 vCPUs (AMD EPYC, AMD EPYC 9755).", "single points in r²SCAN, then r²SCAN+rVV10, then PBEsol, with the search for lower states, in our DFT code, 6 runs (101 atoms): 632 to 1,109 s each on 8 vCPUs (AMD EPYC 9755).", "single points in HSE06, then DD-PBE0, with the search for lower states, in our DFT code, 6 runs (101 atoms): 47 to 75 s each on one H100.", "relaxations of the film with the guest taken out, in r²SCAN at the searches' cutoff, in our DFT code, 2 runs (100 atoms): 1,296 to 2,179 s each on 4 vCPUs (AMD EPYC 9755)."]}